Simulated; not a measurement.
{"formula": "Cs3Mg2GeBr9", "space_group": "P-3m1", "property": "relaxed structure and formation energy", "method": {"name": "r²SCAN+rVV10", "program": "dft"}, "notes": ["A learned potential took the relaxation's first steps, and DFT finished it. No distortion of lower symmetry was looked for, except any that an order of spins or orbitals brings, so the crystal may be unstable against one.", "The hull is built from a list of measured and predicted phases of these elements, in the same method. Most of those were relaxed by a learned potential and then loosely by DFT, which in a few left the potential's cell as it was.", "A label such as Cs1 counts that element's sites, in the structure's order.", "The formation energy is relative to bcc Cs, hcp Mg, diamond Ge and solid Br₂.", "Our list of phases has no other structure of this formula, so none was compared.", "The gap of a halide in r²SCAN+rVV10 is typically 25 to 35% too narrow, by our tests."], "structure": {"cell": {"a": 7.641, "c": 9.365}, "sites": [["Cs", "1a", 0, 0, 0], ["Cs", "2d", "1/3", "2/3", 0.3351], ["Mg", "2d", "1/3", "2/3", 0.8393], ["Ge", "1b", 0, 0, 0.5], ["Br", "3e", 0.5, 0, 0], ["Br", "6i", 0.1701, 0.8299, 0.6717]], "relaxed_in": "r²SCAN+rVV10", "before_relaxation": {"source": "a calculated one from the Alexandria database", "space_group": "P-3m1", "cell": {"a": 7.785, "c": 9.537}, "sites": [["Cs", "1a", 0, 0, 0], ["Cs", "2d", "1/3", "2/3", 0.3346], ["Mg", "2d", "1/3", "2/3", 0.8395], ["Ge", "1b", 0, 0, 0.5], ["Br", "3e", 0.5, 0, 0], ["Br", "6i", 0.17, 0.83, 0.6711]]}}, "values": {"formation_energy_eV_per_atom": -1.653, "energy_above_hull_meV_per_atom": 32, "cohesive_energy_eV_per_atom": 3.21, "band_gap_eV": 2.85, "gap_is_direct": false, "least_direct_gap_eV": 3.29, "density_g_per_cm3": 4.35, "volume_Å3_per_atom": 31.56, "magnetic_order": "none", "dimensions_of_bonding": 3, "is_polar": false, "nearest_neighbours_Å": {"Mg–Br": 2.67, "Ge–Br": 2.77, "Cs–Br": 3.81}, "neighbours": {"Cs1": "12 Br (6 at 3.81 and 6 at 3.82 Å) [CsBr₁₂ cuboctahedron]", "Cs2": "12 Br (9 at 3.82 and 3 at 3.84 Å) [CsBr₁₂ cuboctahedron]", "Mg": "6 Br at 2.67 Å [MgBr₆ octahedron]", "Ge": "6 Br at 2.77 Å [GeBr₆ octahedron]", "Br1": "2 Mg at 2.67 Å (180° apart) and 4 Cs (2 at 3.82 and 2 at 3.84 Å)", "Br2": "1 Mg at 2.67 Å, 1 Ge at 2.77 Å and 4 Cs (1 at 3.81 and 3 at 3.82 Å)"}, "lowest_mixture_of_other_formulas": [{"formula": "CsMgBr3", "space_group": "P6_3/mmc", "share_of_atoms": 0.667, "formation_energy_eV_per_atom": -1.908, "structure_is_from": "the Materials Project"}, {"formula": "CsGeBr3", "space_group": "R3m", "share_of_atoms": 0.333, "formation_energy_eV_per_atom": -1.239, "structure_is_from": "the Materials Project"}], "energy_above_that_mixture_meV_per_atom": 32}, "notes_on_the_results": {"notes": ["Through its 6 Br, Mg shares corners with 3 Mg (Mg–Br–Mg 180°) and 3 Ge. Through its 6 Br, Ge shares corners with 6 Mg. That count leaves out Cs.", "No moments survive from a start with parallel spins.", "The band gap is indirect, from H to A. The least direct gap lies at A."], "on_the_method": {"known_error": "On compounds with a large volume per atom in our tests, it missed measured formation enthalpies by 0.06 eV per atom and volumes by 1.7% on average. Its competing phases and elements may have used any of our builds. Put on one zero, their energies agreed within 0.13 meV per atom in nine of ten, but about one magnetic run in fifty ended in another state."}}, "run_times": {"relaxation_and_ground_state": ["The learned potential PET-MAD, first guess at the structure, which DFT may not use (15 atoms): 8 s on 4 vCPUs (AMD EPYC).", "r²SCAN+rVV10 single point, 2 runs (15 atoms): 25 s (100 k-points) and 29 s (18 k-points, spin-polarised) on 4 vCPUs (Intel Xeon).", "r²SCAN+rVV10 relaxation (15 atoms, 18 k-points, 4 steps): 16 s on 4 vCPUs (Intel Xeon).", "r²SCAN+rVV10 single point with band energies (15 atoms, 18 k-points, bands at 25 k-points): 8 s on 16 vCPUs (Intel Xeon).", "r²SCAN+rVV10 single point with band energies (15 atoms, 18 k-points, bands at 6 k-points): 17 s on 4 vCPUs (Intel Xeon).", "Together these used 8.5 vCPU-minutes."]}}